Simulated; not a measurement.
{"formula": "La4Ru2Ag", "space_group": "P1", "property": "Bader charges", "method": {"name": "r²SCAN, with Bader's analysis of the density", "program": "our DFT code", "known_error": "In our tests on over 100 crystals, our DFT code's and VASP's mean charges of an element differed by 0.01 e in the median, and by about 0.3 e at most, in perchlorates, where our DFT code's match a calculation with all the electrons."}, "notes": ["Sites are numbered by element in the order of the structure's list, and are given only where an element's atoms differ by 0.05 e or more.", "A Bader charge is not an oxidation state: in a salt it's usually smaller, and in an alloy it also counts how the atoms share the space.", "Our own script averages the atoms' charges, and gives any maximum of the density on a bond between two like atoms of a non-metal or metalloid to those atoms.", "Electrons between the atoms, as in an electride, count as an atom's unless the density has a maximum there."], "values": {"mean_charges_e": {"La": 1.06, "Ru": -1.55, "Ag": -1.12}, "charges_of_unlike_sites_e": {"La1": 1.19, "La2": 1.05, "La3": 0.89, "La4": 1.09, "La5": 1.13, "La6": 1.04, "La7": 1.08, "La8": 0.97, "Ru1": -1.58, "Ru2": -1.79, "Ru3": -1.35, "Ru4": -1.5}, "mean_basin_volumes_Å3": {"La": 27.0, "Ru": 28.4, "Ag": 32.0}}, "structure": {"cell": {"a": 7.43, "b": 7.572, "c": 7.649, "alpha": 69.85, "beta": 84.9, "gamma": 76.87}, "sites": [["La", "1a", 0, 0, 0], ["La", "1a", 0.011, 0.4716, 0.0507], ["La", "1a", 0.3932, 0.6392, 0.6981], ["La", "1a", 0.4061, 0.1715, 0.5795], ["La", "1a", 0.5011, 0.1663, 0.0447], ["La", "1a", 0.5415, 0.641, 0.1588], ["La", "1a", 0.8414, 0.8031, 0.5696], ["La", "1a", 0.8646, 0.2898, 0.5558], ["Ru", "1a", 0.1494, 0.3592, 0.7527], ["Ru", "1a", 0.6974, 0.8724, 0.854], ["Ru", "1a", 0.6915, 0.4666, 0.8552], ["Ru", "1a", 0.7788, 0.2411, 0.2755], ["Ag", "1a", 0.1584, 0.604, 0.3626], ["Ag", "1a", 0.1773, 0.0034, 0.3561]], "relaxed_in": "r²SCAN", "starting_structure": "a calculated one from the Alexandria database"}, "ground_state": {"method": "r²SCAN", "program": "our DFT code", "energy_above_hull_meV_per_atom": 61, "magnetic_order": "none"}, "run_times": {"this_property": ["Our DFT code, r²SCAN single point with Bader charges (14 atoms, 252 k-points): 1.9 min on 16 vCPUs (Intel Xeon)."]}}